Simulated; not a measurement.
{"formula": "Ca2AgSbSe4", "space_group": "P2/m", "property": "spin–orbit splittings at the band edges", "method": {"name": "r²SCAN with spin–orbit coupling", "program": "dft", "known_error": "In our tests on 11 semiconductors with no atom heavier than tellurium, r²SCAN's split-off energies were typically 5% under the measured ones (in Carrier and Wei, arXiv:cond-mat/0403409), while its gaps are usually too narrow, and its spin splittings have had only one test against measurement (Sakano et al., arXiv:1205.3005)."}, "notes": ["The bands, and so the gap, were made self-consistent with spin–orbit coupling, with no atom moved.", "The crystal has an inversion, which with time reversal keeps every level twofold, so no band's spins are split.", "Coordinates of k are in the reciprocal axes of the conventional cell.", "The remaining notes are on the crystal's structure and ground state.", "r²SCAN+rVV10 puts Cu's and Ag's filled d levels too high, so such a compound's gap is typically 0.6 to 1.1 eV too narrow, and can close."], "structure": {"cell": {"a": 7.085, "b": 4.145, "c": 7.193, "beta": 109.51}, "sites": [["Ag", "1a", 0, 0, 0], ["Ca", "1e", 0.5, 0.5, 0], ["Ca", "1g", 0.5, 0, 0.5], ["Sb", "1f", 0, 0.5, 0.5], ["Se", "2m", 0.2442, 0, 0.745], ["Se", "2n", 0.2431, 0.5, 0.2514]], "relaxed_in": "r²SCAN+rVV10", "starting_structure": "a calculated one from the Alexandria database"}, "values": {"r²SCAN_gap_without_the_coupling_eV": 0.94, "r²SCAN_gap_with_the_coupling_eV": 0.85, "valence_top_at": "zone-boundary point k = (0.5, 0, 0)", "conduction_bottom_at": "zone-boundary point k = (0, 0, 0.5)", "valence_spin_splitting_meV": 0, "valence_spin_splitting_coefficient_α_eV_Å": 0, "conduction_spin_splitting_meV": 0, "conduction_spin_splitting_coefficient_α_eV_Å": 0}, "ground_state": {"method": "r²SCAN+rVV10", "program": "dft", "energy_above_hull_meV_per_atom": 102, "magnetic_order": "none"}, "notes_on_the_results": {"notes": ["Without the coupling, neither edge is a threefold level that lies clear of the other bands, so no split-off energy is given."]}, "run_times": {"this_property": ["r²SCAN single point, 2 runs (8 atoms): 7 s (54 k-points) and 16 s (210 k-points) on 4 vCPUs (AMD EPYC).", "r²SCAN single point with band energies, 2 runs (8 atoms, 54 k-points): 12 s (bands at 35 k-points) and 24 s (bands at 114 k-points) on 4 vCPUs (AMD EPYC).", "r²SCAN+SOC single point with band energies (8 atoms, 54 k-points, with a search for the band edges over many further k-points): 12 s on 16 vCPUs (AMD EPYC).", "Together these used 7.1 vCPU-minutes."]}}